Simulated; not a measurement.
{"material": "amorphous Si₀.₇Ga₀.₃O₁.₈₅ on SiGe", "family": "amorphous insulators on silicon, germanium and other cubic channels", "design": {"channel": "SiGe", "host": "Si", "guest": "Ga", "share": 0.3, "nitrogen": 0}, "what": "one periodic stack of amorphous Si₀.₇Ga₀.₃O₁.₈₅ and SiGe(001), with two interfaces", "formula": "Ga14Ge44O103Si77", "method": "A stack is periodic, with two abrupt interfaces on SiGe(001), and has no native oxide, interlayer, hydrogen or fixed charge. The insulator has just enough extra anions to take the electrons of the faces' cut bonds. The channel is an unstrained, ordered cell of eight atoms, and not a random alloy. The insulator was melted and quenched between the faces by the learned potential PET-MAD, with every mass set to 25 u, under restraints that keep the channel whole, its back bonds free of anions, the anions apart and the film unpolarised. Then r²SCAN relaxed it for up to about eight steps at one k-point, with the channel's inner planes held, and lined up the two sides by the potentials at their atoms. The insulator's edges are medians over 6 cells of the glass alone, which PET-MAD quenched and r²SCAN relaxed. They are from PBE0 with 1/ε∞ of exact exchange, in one snapshot of PET-MAD's zero-point and 300 K vibrations. The channel's edges are HSE06's at r²SCAN's lattice, with the valence edge raised as spin–orbit coupling raises r²SCAN's. The code is our DFT code, but for the channel's lattice and spin–orbit shift and the glass's ε∞, which are VASP's.", "check_against_measurements": {"summary": "This method failed its check, against internal photoemission from one group on 12 channels and photoemission from seven groups on silicon. Between channels, a change in the insulator's conduction edge over the channel's valence edge was 0.68 eV off (root mean square), where 0.5 was allowed and predicting no change gives 0.70. A change of insulator was 0.69 eV off for electrons, against 0.64, and 0.87 for holes, against 0.92. Without silica, both were about twice as far off as predicting no change. Against internal photoemission, the conduction edges of insulators other than silica lay 0.5 eV too low on silicon, on average, and 0.5 eV too high on germanium. Barriers for holes were 0.7 eV too high on average, and Al₂O₃'s and HfO₂'s on silicon 0.9 to 2.3 eV too high. Nine of the alloy channels weren't compared, SiGe among them. The channel's gap, which the barrier for electrons subtracts, is unchecked, as are the density, the permittivity and the bonds.", "properties": {}}, "caveats": ["The potential feels no long-range field, and it sets where the ions near the interface end up, and so the interface's dipole. Melting eight pairs again in r²SCAN moved their mean barriers by up to 0.7 eV, and the standard errors leave that out.", "A stack has a gap if r²SCAN gives it over 0.3 eV at its one k-point. The others are averaged in, and the mean is unsound if they are the majority.", "By our own rule, a cell is partly crystallised if its cations' strongest Bragg peak is over half a perfect crystal's. Glassy ones have 0.15 to 0.4 of it, and some lie between.", "The hybrid's gaps of these glasses can miss those of real films by about 2 eV either way. Silica's is 9.9 eV against a measured 8.9 (Afanas'ev and Stesmans, 2000)."], "this_stack": {"electron_barrier_ev": 2.856, "hole_barrier_ev": 4.321, "r2scan_gap_at_one_k_point_ev": 0.18}, "mean_of_all_stacks": {"electron_barrier_ev": 2.395, "hole_barrier_ev": 4.782, "percent_with_a_gap": 70.0}, "partly_crystallised": false, "strongest_bragg_peak_of_the_cations": 0.232, "mean_atom_of_the_channel_faces": {"bonds_to_insulator_anions": 2.0, "bonds_to_insulator_cations": 0.0, "bonds_along_the_face": 0.0, "share_with_under_four_bonds": 0.062}, "largest_force_left_ev_angstrom": 0.042, "quench_ps": 13.8, "structure_from_learned_potential": {"lattice_angstrom": [[11.106, 0.0, 0.0], [0.0, 11.106, 0.0], [0.0, 0.0, 33.697]], "sites_fractional": [["Si", 0.9819, 0.9906, 0.4177], ["Ge", 0.278, 0.2859, 0.4055], ["Si", 0.971, 0.436, 0.4273], ["Ge", 0.2734, 0.7783, 0.4132], ["Si", 0.4822, 0.9882, 0.4127], ["Ge", 0.7573, 0.2729, 0.4041], ["Si", 0.5006, 0.4755, 0.4091], ["Ge", 0.7735, 0.7819, 0.4098], ["Si", 0.1171, 0.3983, 0.374], ["Ge", 0.3803, 0.1245, 0.3696], ["Si", 0.12, 0.882, 0.3742], ["Ge", 0.3903, 0.6317, 0.3736], ["Si", 0.6183, 0.3761, 0.363], ["Ge", 0.8869, 0.1261, 0.3715], ["Si", 0.6227, 0.8865, 0.3701], ["Ge", 0.8958, 0.6242, 0.3748], ["Si", 0.0097, 0.2562, 0.3313], ["Ge", 0.2427, 0.0021, 0.3306], ["Si", 0.0064, 0.7538, 0.3308], ["Ge", 0.2529, 0.5119, 0.3316], ["Si", 0.4999, 0.2468, 0.327], ["Ge", 0.7511, 0.008, 0.3298], ["Si", 0.5086, 0.7531, 0.3298], ["Ge", 0.754, 0.5121, 0.33], ["Si", 0.1223, 0.125, 0.2884], ["Ge", 0.3778, 0.375, 0.2884], ["Si", 0.1223, 0.625, 0.2884], ["Ge", 0.3778, 0.875, 0.2884], ["Si", 0.6223, 0.125, 0.2884], ["Ge", 0.8778, 0.375, 0.2884], ["Si", 0.6223, 0.625, 0.2884], ["Ge", 0.8778, 0.875, 0.2884], ["Si", 0.0027, 0.0, 0.2472], ["Ge", 0.2472, 0.25, 0.2472], ["Si", 0.0027, 0.5, 0.2472], ["Ge", 0.2472, 0.75, 0.2472], ["Si", 0.5027, 0.0, 0.2472], ["Ge", 0.7472, 0.25, 0.2472], ["Si", 0.5027, 0.5, 0.2472], ["Ge", 0.7472, 0.75, 0.2472], ["Si", 0.1223, 0.375, 0.206], ["Ge", 0.3778, 0.125, 0.206], ["Si", 0.1223, 0.875, 0.206], ["Ge", 0.3778, 0.625, 0.206], ["Si", 0.6223, 0.375, 0.206], ["Ge", 0.8778, 0.125, 0.206], ["Si", 0.6223, 0.875, 0.206], ["Ge", 0.8778, 0.625, 0.206], ["Si", 0.0027, 0.25, 0.1648], ["Ge", 0.2472, 0.0, 0.1648], ["Si", 0.0027, 0.75, 0.1648], ["Ge", 0.2472, 0.5, 0.1648], ["Si", 0.5027, 0.25, 0.1648], ["Ge", 0.7472, 0.0, 0.1648], ["Si", 0.5027, 0.75, 0.1648], ["Ge", 0.7472, 0.5, 0.1648], ["Si", 0.1223, 0.125, 0.1236], ["Ge", 0.3778, 0.375, 0.1236], ["Si", 0.1223, 0.625, 0.1236], ["Ge", 0.3778, 0.875, 0.1236], ["Si", 0.6223, 0.125, 0.1236], ["Ge", 0.8778, 0.375, 0.1236], ["Si", 0.6223, 0.625, 0.1236], ["Ge", 0.8778, 0.875, 0.1236], ["Si", 0.0072, 0.9974, 0.0836], ["Ge", 0.2583, 0.2383, 0.0818], ["Si", 0.0081, 0.4964, 0.0801], ["Ge", 0.2507, 0.7438, 0.0814], ["Si", 0.5106, 0.9936, 0.0812], ["Ge", 0.7537, 0.2439, 0.0817], ["Si", 0.5059, 0.4987, 0.0854], ["Ge", 0.7547, 0.7428, 0.081], ["Si", 0.1313, 0.3606, 0.0416], ["Ge", 0.3982, 0.1193, 0.0382], ["Si", 0.1274, 0.8748, 0.0422], ["Ge", 0.3888, 0.6178, 0.043], ["Si", 0.6249, 0.3763, 0.0458], ["Ge", 0.886, 0.1169, 0.0406], ["Si", 0.6239, 0.8622, 0.0391], ["Ge", 0.8942, 0.6299, 0.037], ["Si", 0.0476, 0.2022, 0.0028], ["Ge", 0.261, 0.992, 0.9985], ["Si", 0.9901, 0.7889, 0.9968], ["Ge", 0.2822, 0.4682, 0.0039], ["Si", 0.501, 0.2753, 0.0007], ["Ge", 0.7652, 0.9779, 0.9987], ["Si", 0.5247, 0.7132, 0.9979], ["Ge", 0.7378, 0.5105, 0.0044], ["O", 0.8078, 0.6507, 0.7478], ["O", 0.5018, 0.1879, 0.5895], ["O", 0.3574, 0.1967, 0.8557], ["O", 0.1389, 0.5733, 0.8882], ["O", 0.5715, 0.3336, 0.8548], ["O", 0.8709, 0.7111, 0.8471], ["O", 0.0689, 0.2733, 0.7754], ["O", 0.6288, 0.6948, 0.8677], ["O", 0.1817, 0.2552, 0.9139], ["O", 0.853, 0.6199, 0.532], ["Si", 0.0366, 0.2623, 0.9167], ["Si", 0.6513, 0.1502, 0.9315], ["O", 0.0697, 0.1639, 0.7097], ["O", 0.3963, 0.6148, 0.76], ["Si", 0.708, 0.7276, 0.7247], ["O", 0.7574, 0.3706, 0.7705], ["O", 0.6368, 0.9483, 0.5163], ["O", 0.2202, 0.468, 0.4808], ["Si", 0.0581, 0.234, 0.668], ["Ga", 0.259, 0.864, 0.7027], ["Ga", 0.029, 0.7223, 0.6856], ["O", 0.7267, 0.5321, 0.8253], ["O", 0.1708, 0.7165, 0.8309], ["O", 0.7277, 0.0335, 0.5855], ["O", 0.5664, 0.987, 0.6688], ["O", 0.3939, 0.3621, 0.986], ["O", 0.5694, 0.486, 0.7247], ["O", 0.1228, 0.3674, 0.671], ["Si", 0.4511, 0.7521, 0.7666], ["O", 0.4398, 0.7466, 0.6382], ["O", 0.5141, 0.1768, 0.7152], ["Si", 0.3439, 0.514, 0.5683], ["Si", 0.6561, 0.9285, 0.5626], ["O", 0.6626, 0.1987, 0.6505], ["O", 0.2908, 0.5731, 0.6094], ["Ga", 0.435, 0.4659, 0.8464], ["O", 0.9023, 0.1854, 0.5046], ["O", 0.7863, 0.4239, 0.9634], ["O", 0.2062, 0.72, 0.4555], ["Si", 0.7764, 0.2607, 0.499], ["O", 0.6674, 0.2025, 0.5252], ["O", 0.0321, 0.451, 0.5312], ["O", 0.5463, 0.0706, 0.4451], ["O", 0.7931, 0.5509, 0.8996], ["O", 0.8774, 0.895, 0.4306], ["O", 0.9283, 0.2491, 0.649], ["Si", 0.9108, 0.5022, 0.5104], ["Si", 0.5441, 0.808, 0.8543], ["O", 0.3678, 0.8425, 0.741], ["O", 0.1234, 0.0314, 0.7744], ["Si", 0.4512, 0.4823, 0.752], ["O", 0.3141, 0.947, 0.9506], ["O", 0.3335, 0.2184, 0.6683], ["O", 0.769, 0.4417, 0.6829], ["O", 0.4792, 0.4566, 0.5753], ["O", 0.5867, 0.7484, 0.7496], ["O", 0.3413, 0.6199, 0.5365], ["O", 0.8424, 0.4111, 0.4061], ["O", 0.7634, 0.8575, 0.7133], ["O", 0.3964, 0.381, 0.4234], ["Si", 0.5843, 0.643, 0.4689], ["Ga", 0.1163, 0.6176, 0.9394], ["O", 0.2185, 0.7478, 0.6639], ["O", 0.734, 0.0935, 0.7124], ["O", 0.9787, 0.5212, 0.8006], ["Si", 0.7597, 0.6296, 0.8607], ["O", 0.6291, 0.6188, 0.9853], ["O", 0.805, 0.3995, 0.5104], ["O", 0.149, 0.1057, 0.9901], ["O", 0.4512, 0.7601, 0.96], ["O", 0.6864, 0.5738, 0.5865], ["O", 0.8621, 0.3066, 0.8402], ["O", 0.1001, 0.8778, 0.7155], ["O", 0.2544, 0.4023, 0.5555], ["Si", 0.1314, 0.1639, 0.7536], ["O", 0.622, 0.6314, 0.515], ["Si", 0.3701, 0.8313, 0.9266], ["Ga", 0.663, 0.1852, 0.5877], ["Ga", 0.8247, 0.5181, 0.7766], ["O", 0.3163, 0.9797, 0.6647], ["O", 0.6822, 0.7353, 0.45], ["Ga", 0.2662, 0.4241, 0.6802], ["O", 0.3571, 0.3981, 0.8878], ["O", 0.5658, 0.4759, 0.6459], ["O", 0.4604, 0.8585, 0.8901], ["Si", 0.6768, 0.025, 0.8222], ["Si", 0.72, 0.6582, 0.5493], ["O", 0.6722, 0.6586, 0.6836], ["Si", 0.3788, 0.2246, 0.7157], ["O", 0.8795, 0.8747, 0.9822], ["Si", 0.6446, 0.5158, 0.6845], ["O", 0.3086, 0.0717, 0.597], ["O", 0.137, 0.2508, 0.5047], ["O", 0.6977, 0.9786, 0.7778], ["O", 0.7251, 0.2448, 0.4545], ["Si", 0.4301, 0.0783, 0.5707], ["O", 0.1331, 0.1431, 0.6384], ["O", 0.5432, 0.1308, 0.8999], ["O", 0.2798, 0.1699, 0.7447], ["O", 0.9649, 0.386, 0.9063], ["O", 0.9174, 0.9996, 0.7474], ["Si", 0.3253, 0.6608, 0.6464], ["Ga", 0.0236, 0.3661, 0.817], ["O", 0.4649, 0.4205, 0.7946], ["O", 0.3739, 0.6142, 0.8544], ["Si", 0.8501, 0.1868, 0.8688], ["Ga", 0.783, 0.3133, 0.652], ["Si", 0.6047, 0.4615, 0.5997], ["O", 0.7023, 0.0297, 0.953], ["O", 0.4695, 0.7932, 0.8126], ["Ga", 0.4656, 0.9046, 0.6387], ["O", 0.5945, 0.5137, 0.4442], ["O", 0.9885, 0.2416, 0.9615], ["Ga", 0.7035, 0.3633, 0.8209], ["Ga", 0.0131, 0.6897, 0.82], ["O", 0.3453, 0.5609, 0.6813], ["O", 0.0432, 0.0715, 0.4538], ["O", 0.3667, 0.3745, 0.7245], ["O", 0.5077, 0.9459, 0.5841], ["O", 0.9819, 0.1599, 0.8869], ["Si", 0.7788, 0.9807, 0.7384], ["Si", 0.1632, 0.3941, 0.5175], ["O", 0.2641, 0.7533, 0.9064], ["O", 0.7049, 0.3477, 0.5976], ["O", 0.968, 0.5643, 0.956], ["O", 0.642, 0.914, 0.8493], ["O", 0.4445, 0.6731, 0.463], ["Si", 0.0249, 0.1986, 0.4787], ["O", 0.7111, 0.7942, 0.5676], ["O", 0.5934, 0.2339, 0.9663], ["O", 0.1615, 0.3426, 0.844], ["Si", 0.5036, 0.1968, 0.8587], ["O", 0.5689, 0.1255, 0.8221], ["Ga", 0.2996, 0.6171, 0.4848], ["Si", 0.2609, 0.298, 0.8751], ["Si", 0.6154, 0.1115, 0.686], ["O", 0.4194, 0.0833, 0.5238], ["O", 0.0885, 0.7645, 0.9637], ["Si", 0.037, 0.9232, 0.7581], ["Si", 0.2709, 0.1047, 0.6421], ["Ga", 0.5653, 0.0837, 0.4981], ["O", 0.7586, 0.2126, 0.9058], ["O", 0.95, 0.5295, 0.464], ["O", 0.3755, 0.8998, 0.4269], ["O", 0.7991, 0.082, 0.8406], ["O", 0.2431, 0.5419, 0.9618], ["O", 0.0042, 0.8063, 0.7819], ["Si", 0.8795, 0.4811, 0.9306], ["O", 0.0029, 0.3023, 0.4454], ["Si", 0.2406, 0.659, 0.8683]]}, "structure_after_r2scan": {"lattice_angstrom": [[11.106, 0.0, 0.0], [0.0, 11.106, 0.0], [0.0, 0.0, 33.697]], "sites_fractional": [["Si", 0.9784, 0.9848, 0.4176], ["Ge", 0.2826, 0.2956, 0.4041], ["Si", 0.9748, 0.4255, 0.429], ["Ge", 0.2713, 0.7741, 0.4135], ["Si", 0.4794, 0.9844, 0.4135], ["Ge", 0.7583, 0.2757, 0.4039], ["Si", 0.5013, 0.4791, 0.4085], ["Ge", 0.7624, 0.7872, 0.4123], ["Si", 0.1154, 0.3984, 0.3737], ["Ge", 0.377, 0.1226, 0.3705], ["Si", 0.1193, 0.8788, 0.3756], ["Ge", 0.3894, 0.6327, 0.3737], ["Si", 0.6152, 0.3723, 0.3638], ["Ge", 0.8848, 0.1253, 0.3729], ["Si", 0.6196, 0.8873, 0.3691], ["Ge", 0.8682, 0.6363, 0.371], ["Si", 0.0076, 0.2541, 0.3317], ["Ge", 0.2404, 1.0, 0.3309], ["Si", 0.0065, 0.7516, 0.3317], ["Ge", 0.2545, 0.5109, 0.3315], ["Si", 0.4974, 0.2448, 0.3272], ["Ge", 0.7518, 0.0073, 0.3298], ["Si", 0.5072, 0.7518, 0.3295], ["Ge", 0.7478, 0.5044, 0.329], ["Si", 0.1223, 0.125, 0.2884], ["Ge", 0.3778, 0.375, 0.2884], ["Si", 0.1223, 0.625, 0.2884], ["Ge", 0.3778, 0.875, 0.2884], ["Si", 0.6223, 0.125, 0.2884], ["Ge", 0.8778, 0.375, 0.2884], ["Si", 0.6223, 0.625, 0.2884], ["Ge", 0.8778, 0.875, 0.2884], ["Si", 0.0027, 0.0, 0.2472], ["Ge", 0.2472, 0.25, 0.2472], ["Si", 0.0027, 0.5, 0.2472], ["Ge", 0.2472, 0.75, 0.2472], ["Si", 0.5027, 0.0, 0.2472], ["Ge", 0.7472, 0.25, 0.2472], ["Si", 0.5027, 0.5, 0.2472], ["Ge", 0.7472, 0.75, 0.2472], ["Si", 0.1223, 0.375, 0.206], ["Ge", 0.3778, 0.125, 0.206], ["Si", 0.1223, 0.875, 0.206], ["Ge", 0.3778, 0.625, 0.206], ["Si", 0.6223, 0.375, 0.206], ["Ge", 0.8778, 0.125, 0.206], ["Si", 0.6223, 0.875, 0.206], ["Ge", 0.8778, 0.625, 0.206], ["Si", 0.0027, 0.25, 0.1648], ["Ge", 0.2472, 0.0, 0.1648], ["Si", 0.0027, 0.75, 0.1648], ["Ge", 0.2472, 0.5, 0.1648], ["Si", 0.5027, 0.25, 0.1648], ["Ge", 0.7472, 0.0, 0.1648], ["Si", 0.5027, 0.75, 0.1648], ["Ge", 0.7472, 0.5, 0.1648], ["Si", 0.1223, 0.125, 0.1236], ["Ge", 0.3778, 0.375, 0.1236], ["Si", 0.1223, 0.625, 0.1236], ["Ge", 0.3778, 0.875, 0.1236], ["Si", 0.6223, 0.125, 0.1236], ["Ge", 0.8778, 0.375, 0.1236], ["Si", 0.6223, 0.625, 0.1236], ["Ge", 0.8778, 0.875, 0.1236], ["Si", 0.0041, 0.9998, 0.0836], ["Ge", 0.2578, 0.237, 0.0827], ["Si", 0.0055, 0.4966, 0.0809], ["Ge", 0.2485, 0.7454, 0.0819], ["Si", 0.5085, 0.9943, 0.0811], ["Ge", 0.7511, 0.2458, 0.082], ["Si", 0.5015, 0.5012, 0.0848], ["Ge", 0.7517, 0.7437, 0.0812], ["Si", 0.1267, 0.3573, 0.0437], ["Ge", 0.3918, 0.1171, 0.0377], ["Si", 0.1214, 0.8732, 0.0431], ["Ge", 0.3785, 0.6167, 0.0414], ["Si", 0.6199, 0.3761, 0.0458], ["Ge", 0.8793, 0.1173, 0.0401], ["Si", 0.619, 0.8607, 0.0389], ["Ge", 0.8877, 0.6266, 0.0375], ["Si", 0.042, 0.203, 0.004], ["Ge", 0.2504, 0.9895, 0.999], ["Si", 0.9857, 0.7836, 0.9988], ["Ge", 0.2689, 0.4633, 0.004], ["Si", 0.4922, 0.2762, 0.002], ["Ge", 0.7623, 0.9727, 0.9994], ["Si", 0.5175, 0.7124, 0.9981], ["Ge", 0.7302, 0.5101, 0.0044], ["O", 0.7944, 0.6306, 0.7446], ["O", 0.4896, 0.177, 0.5893], ["O", 0.3441, 0.1874, 0.8571], ["O", 0.1209, 0.5655, 0.887], ["O", 0.5577, 0.3201, 0.8534], ["O", 0.8491, 0.6916, 0.8464], ["O", 0.0496, 0.2472, 0.778], ["O", 0.6025, 0.6756, 0.864], ["O", 0.1673, 0.2522, 0.9134], ["O", 0.8484, 0.6122, 0.5329], ["Si", 0.0229, 0.2627, 0.9178], ["Si", 0.6392, 0.1452, 0.9331], ["O", 0.062, 0.1508, 0.7096], ["O", 0.3778, 0.6018, 0.7589], ["Si", 0.691, 0.712, 0.7253], ["O", 0.7441, 0.35, 0.7691], ["O", 0.6252, 0.9373, 0.5176], ["O", 0.2099, 0.4544, 0.48], ["Si", 0.0432, 0.219, 0.668], ["Ga", 0.2413, 0.843, 0.7017], ["Ga", 0.002, 0.7312, 0.6744], ["O", 0.7047, 0.5183, 0.8204], ["O", 0.1477, 0.7143, 0.8313], ["O", 0.7149, 0.0227, 0.5867], ["O", 0.5464, 0.9773, 0.6684], ["O", 0.386, 0.3626, 0.9865], ["O", 0.5504, 0.4697, 0.7238], ["O", 0.1066, 0.3534, 0.6693], ["Si", 0.4348, 0.738, 0.7662], ["O", 0.4222, 0.7342, 0.6387], ["O", 0.497, 0.1644, 0.7158], ["Si", 0.3369, 0.5005, 0.5672], ["Si", 0.6441, 0.917, 0.5638], ["O", 0.6456, 0.1881, 0.6515], ["O", 0.2813, 0.5582, 0.6079], ["Ga", 0.417, 0.4575, 0.8454], ["O", 0.8923, 0.1749, 0.5034], ["O", 0.7758, 0.422, 0.9634], ["O", 0.2015, 0.7095, 0.4548], ["Si", 0.7684, 0.2543, 0.4991], ["O", 0.6595, 0.194, 0.5248], ["O", 0.0274, 0.4429, 0.5323], ["O", 0.545, 0.0646, 0.4462], ["O", 0.7585, 0.5237, 0.8947], ["O", 0.8729, 0.8914, 0.432], ["O", 0.9105, 0.232, 0.651], ["Si", 0.906, 0.4938, 0.5115], ["Si", 0.5233, 0.7949, 0.853], ["O", 0.3572, 0.8265, 0.7377], ["O", 0.1099, 0.0086, 0.7728], ["Si", 0.4331, 0.469, 0.7515], ["O", 0.3, 0.9377, 0.951], ["O", 0.3147, 0.2026, 0.6693], ["O", 0.7522, 0.433, 0.6827], ["O", 0.4728, 0.4453, 0.5735], ["O", 0.5742, 0.7284, 0.7529], ["O", 0.3314, 0.6064, 0.5355], ["O", 0.8516, 0.4102, 0.4039], ["O", 0.7423, 0.8439, 0.7148], ["O", 0.3966, 0.3865, 0.4251], ["Si", 0.58, 0.6397, 0.4693], ["Ga", 0.0936, 0.6098, 0.9381], ["O", 0.1991, 0.7301, 0.6619], ["O", 0.7157, 0.079, 0.7127], ["O", 0.9633, 0.5055, 0.7996], ["Si", 0.7342, 0.6114, 0.8573], ["O", 0.6232, 0.6197, 0.9853], ["O", 0.8012, 0.3909, 0.5125], ["O", 0.142, 0.1063, 0.9901], ["O", 0.4396, 0.7531, 0.96], ["O", 0.6799, 0.5613, 0.5865], ["O", 0.8464, 0.2949, 0.8403], ["O", 0.0824, 0.8556, 0.7143], ["O", 0.2497, 0.3873, 0.5547], ["Si", 0.1168, 0.1444, 0.7545], ["O", 0.6181, 0.6225, 0.515], ["Si", 0.3554, 0.8218, 0.9269], ["Ga", 0.6505, 0.1738, 0.5893], ["Ga", 0.8103, 0.4989, 0.7743], ["O", 0.296, 0.9634, 0.6644], ["O", 0.6716, 0.7423, 0.4524], ["Ga", 0.2506, 0.4068, 0.6797], ["O", 0.3455, 0.3911, 0.8879], ["O", 0.5507, 0.4653, 0.6448], ["O", 0.4435, 0.8475, 0.8894], ["Si", 0.664, 0.0113, 0.8244], ["Si", 0.7139, 0.6484, 0.5501], ["O", 0.648, 0.6483, 0.684], ["Si", 0.3613, 0.2099, 0.7169], ["O", 0.877, 0.8701, 0.9829], ["Si", 0.6261, 0.5046, 0.6842], ["O", 0.2971, 0.0597, 0.5974], ["O", 0.127, 0.2392, 0.5062], ["O", 0.6921, 0.971, 0.7798], ["O", 0.7198, 0.2521, 0.454], ["Si", 0.4182, 0.0667, 0.5709], ["O", 0.1161, 0.1284, 0.6375], ["O", 0.5316, 0.1224, 0.9013], ["O", 0.2658, 0.1545, 0.7467], ["O", 0.9507, 0.3852, 0.9064], ["O", 0.9047, 0.9858, 0.744], ["Si", 0.3091, 0.6452, 0.6455], ["Ga", 0.0094, 0.3519, 0.8173], ["O", 0.4464, 0.4081, 0.7941], ["O", 0.3504, 0.6042, 0.8511], ["Si", 0.8348, 0.18, 0.8709], ["Ga", 0.7676, 0.3014, 0.6537], ["Si", 0.5957, 0.4501, 0.5993], ["O", 0.6936, 0.0258, 0.9544], ["O", 0.4454, 0.7863, 0.8116], ["Ga", 0.4467, 0.8921, 0.6389], ["O", 0.6007, 0.5169, 0.442], ["O", 0.9813, 0.2471, 0.9634], ["Ga", 0.6882, 0.348, 0.8195], ["Ga", 0.9926, 0.6756, 0.8196], ["O", 0.327, 0.5448, 0.6802], ["O", 0.0403, 0.0604, 0.4548], ["O", 0.3474, 0.3603, 0.7247], ["O", 0.4951, 0.9341, 0.5847], ["O", 0.967, 0.157, 0.8893], ["Si", 0.7639, 0.9679, 0.7387], ["Si", 0.1558, 0.3821, 0.5177], ["O", 0.2509, 0.7404, 0.9069], ["O", 0.6942, 0.3355, 0.5985], ["O", 0.9316, 0.5868, 0.9464], ["O", 0.6276, 0.895, 0.8486], ["O", 0.4386, 0.6595, 0.4634], ["Si", 0.0178, 0.1866, 0.4792], ["O", 0.7019, 0.7836, 0.5688], ["O", 0.5813, 0.2297, 0.9674], ["O", 0.1527, 0.3373, 0.8425], ["Si", 0.4904, 0.1854, 0.8597], ["O", 0.5534, 0.1084, 0.8239], ["Ga", 0.2917, 0.6039, 0.4838], ["Si", 0.2482, 0.2916, 0.875], ["Si", 0.5978, 0.0993, 0.6865], ["O", 0.4086, 0.0721, 0.5239], ["O", 0.088, 0.7498, 0.9676], ["Si", 0.0192, 0.9041, 0.7565], ["Si", 0.2535, 0.0896, 0.6423], ["Ga", 0.5568, 0.0744, 0.4995], ["O", 0.7447, 0.2112, 0.9076], ["O", 0.9463, 0.5193, 0.4649], ["O", 0.3758, 0.8932, 0.4281], ["O", 0.7819, 0.0694, 0.8454], ["O", 0.1987, 0.5075, 0.9616], ["O", 0.9786, 0.7911, 0.781], ["Si", 0.8559, 0.4798, 0.9273], ["O", 0.9999, 0.2901, 0.4455], ["Si", 0.2212, 0.6524, 0.8674]]}, "definitions": "The barrier for holes is the channel's valence edge less the insulator's, and that for electrons is the insulator's conduction edge less the channel's. By our own rule, the glass's valence edge passes over one filled level for every 20 anions, which in oxides usually puts it 0.2 to 0.7 eV under the highest, and with nitrogen can put it further. Its conduction edge passes over up to as many empty levels that are spread over fewer than ten atoms.", "run_times": ["r²SCAN and HSE06 on the channel's crystal in our DFT code (8 atoms): 40 s on 16 vCPUs (AMD EPYC).", "melt, quench and vibrations of the glass with PET-MAD, 6 runs (114 atoms): 1,283 to 2,801 s each on 4 vCPUs (AMD EPYC, Intel Xeon).", "r²SCAN relaxation of the glass in our DFT code, 6 runs (114 atoms): 145 to 784 s each on 16 vCPUs (AMD EPYC, Intel Xeon).", "levels of the glass in our DFT code, once with HSE06 and twice with dielectric-dependent PBE0, 6 runs (114 atoms): 273 to 791 s each on 16 vCPUs (AMD EPYC, Intel Xeon).", "melt and quench of the insulator on the channel with PET-MAD, 10 runs (238 atoms): 671 to 2,438 s each on 16 vCPUs (AMD EPYC, Intel Xeon).", "r²SCAN relaxation of the stack in our DFT code, 10 runs (238 atoms): 186 to 750 s each on 16 vCPUs (AMD EPYC, Intel Xeon)."]}